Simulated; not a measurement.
{"fragment": "Al(hfac)", "formula": "AlC5HO2F6", "abbreviations": {"hfac": "hexafluoroacetylacetonate, C5HO2F6"}, "face": "Rh(211)", "about": "Part of a network of reactions for the thermal atomic layer deposition of Rh on itself. The slab was cut from the crystal at rev-vdW-DF2's lattice (a = 3.811 Å), and is 8.4 Å thick, with its lowest 50% of atoms held. It has (111) terraces three atoms wide, between (100) steps. In rev-vdW-DF2's tests of this slab with Cl, CO and an adatom, a finer k-mesh than the energies' moved an energy of adsorption by up to 0.02 eV (1.3%), a wider cell (where the site was the same) by 0.006 eV (0.4%), and more held layers by 0.03 eV (1.7%), where the percentages are of those energies' mean size. The clean slab has no moment in rev-vdW-DF2, but r²SCAN+rVV10 has a magnetic state that is 2 meV an atom lower, which isn't used.", "method": "Plane-wave PAW DFT. rev-vdW-DF2 made the structures and vibrations, from starts that learned potentials proposed, and r²SCAN+rVV10, optB88-vdW and RPBE are single points on those structures. optB88-vdW is close kin to rev-vdW-DF2, so their agreement shows little, and RPBE has no dispersion, so it binds large fragments too weakly. A star marks what is adsorbed. Each fragment is alone in its cell on a clean face, where a film that grows is crowded and rough. Energies are electronic, with no zero-point energy unless they say so. The slab is Rh120, with its lowest 60 atoms held, in a cell of 1.78 nm² by 25 Å, with a dipole correction. Its k-mesh is 2×2 shifted for structures and 2×2 shifted for energies, which are extrapolated from a Gaussian smearing of 0.2 eV. Each energy had a search for lower electronic states. rev-vdW-DF2's also tested for a magnet, and the other methods have spin only where it found one. Free molecules and solids were relaxed in rev-vdW-DF2 too, in cells and meshes of their own, and each method has one cutoff for them and the slab. Atoms count as bonded within 1.22 times the sum of their covalent radii plus 0.1 Å, and hollows of different stacking aren't told apart. Wavenumbers are with the slab held still, so by the reduced mass the stretch of a bond to one of its atoms is too low, by up to about half where that atom is much the lighter.", "search": "The learned potential PET-MAD relaxed 112 starts, which were made by docking it at random sites. It then tried 96 changes to the lowest. Another learned potential relaxed 144 more starts. DFT relaxed 2 of the proposed structures.", "known_errors": ["Against 9 binding energies of H, O and small molecules on Ru, Rh and Ir, derived from measurements, the mean absolute error was 0.33 eV (29% of the mean size) in rev-vdW-DF2, 0.49 (43%) in r²SCAN+rVV10, 0.33 (29%) in optB88-vdW and 0.29 (25%) in RPBE. In rev-vdW-DF2, all of them were too strong. RPBE's error is mostly that of NH₃ and two alkanes, which it binds too weakly or not at all. In rev-vdW-DF2, 7 differences between them of over 0.2 eV (0.61 on average) were 25% off, and 100% had the right sign. So rev-vdW-DF2 missed our pass mark (0.2 eV and 25%, with differences under 50% off and 85% right in sign). Trends between faces are barely tested. No measured case had a halogen, a precursor or a large ligand, or was on Mo or a compound.", "In all 26 whole reactions that were checked against tabulated enthalpies (of metal halides, carbonyls and RuO₄), all four methods put the way from the gaseous precursor to the film too far uphill, by a mean 1.6 to 1.9 eV a molecule (47% to 57% of the mean size). Their spread doesn't show this error, and how it's shared among the steps is unknown.", "A random 75 early fragments were searched again, about three times as hard and from another seed. In rev-vdW-DF2 that found a state over 0.1 eV lower (3% of a mean formation energy) in 6 of them, by at most 0.8 eV. The larger ones among them had had about 50 to 65 starts on PET-MAD, where later ones have 112."], "first_starts_that_became_something_else_on_PET-MAD": {"Al(CF3C(O)CC(CF3)O)* + H*": 7, "Al(CF2C(O)CHC(CF2)O)F2*": 2, "Al(CF2C(O)CHC(CF3)O)* + F*": 2, "Al(CF3C(O)CHC(CF)O)F2*": 1, "others": 1}, "formation_energy_eV": {"reaction": "Al(solid) + 2 H2O(g) + 5 CH4(g) + 6 HF(g) → Al(hfac)* + 14.5 H2(g)", "rev-vdW-DF2": 4.79, "r²SCAN+rVV10": 4.94, "optB88-vdW": 4.4, "RPBE": 8.28, "range": "3.88 eV, 69% of their mean size (0.54 eV without RPBE)", "signs": "agree"}, "in_rev-vdW-DF2": {"bonded": "Al to 3 Rh; C to 1 Rh (×2); C to 2 Rh", "bonds_to_the_slab_Å": {"Al1–Rh(s)": [2.4, 2.7, 2.7], "C3–Rh(s)": [2.11], "C4–Rh(s)": [2.37, 2.38], "C6–Rh(s)": [2.11]}, "own_bonds_Å": {"Al1–O2": 1.82, "O2–C3": 1.34, "C3–C4": 1.47, "C4–C6": 1.47, "Al1–O7": 1.82, "C6–O7": 1.34, "C6–C8": 1.53, "C8–F9": 1.35, "C8–F10": 1.37, "C8–F11": 1.35, "C3–C12": 1.53, "C12–F13": 1.35, "C12–F14": 1.37, "C12–F15": 1.35}, "bader_charge_e": 0.51, "bader_charges_e": {"Al1": 2.15, "O2": -1.25, "C3": 0.59, "C4": -0.14, "C6": 0.58, "O7": -1.25, "C8": 1.74, "F9": -0.64, "F10": -0.63, "F11": -0.61, "C12": 1.74, "F13": -0.61, "F14": -0.63, "F15": -0.64}, "work_function_eV": {"clean": 5.14, "with_it": 5.41}, "d_band_centre_of_the_bonded_atoms_when_clean_eV": -1.76, "largest_move_of_a_slab_atom_Å": 0.09, "wavenumbers_cm-1": "26 38 57 62 67 72 86 119 171 172 204 204 226 245 280 284 344 372 389 404 476 509 532 535 586 606 622 659 703 727 756 811 880 983 1015 1042 1065 1100 1114 1180 1224 1227 1256 1355 3096", "poses_and_their_eV_above_it_on_the_structures_mesh": [["Al to 3 Rh; C to 1 Rh (×2); C to 2 Rh", 0.0], ["Al to 5 Rh; C to 1 Rh (×3); O to 1 Rh", 0.1]], "structure_Å": "Al1 0.00 0.00 0.91; O2 -0.91 1.17 1.96; C3 -2.21 0.86 2.05; C4 -2.67 -0.54 2.02; H5 -3.66 -0.74 2.42; C6 -1.71 -1.65 2.05; O7 -0.39 -1.43 1.96; C8 -2.04 -2.81 2.99; F9 -3.36 -3.07 3.03; F10 -1.41 -3.96 2.60; F11 -1.63 -2.54 4.25; C12 -2.97 1.80 2.99; F13 -2.48 1.72 4.24; F14 -2.83 3.11 2.60; F15 -4.29 1.53 3.03; Rh(s) -0.71 1.24 -1.38; Rh(s) -0.17 -1.41 -1.38; Rh(s) 1.76 0.36 -0.67; Rh(s) -2.96 0.79 0.08; Rh(s) -2.41 -1.89 0.08"}, "run_times": ["a search for a fragment's poses with the learned potential PET-MAD (135 atoms): 1,662 s on 16 vCPUs (Intel Xeon).", "relaxations with a learned potential, and not DFT (135 atoms): 34 s on one shared H100.", "rev-vdW-DF2 relaxation of a slab, 3 runs (120 to 135 atoms): 124 to 462 s each on 16 vCPUs (AMD EPYC, Intel Xeon).", "rev-vdW-DF2 single point on a slab, with a search for lower electronic states, 4 runs (120 to 135 atoms): 351 to 725 s each on 16 vCPUs (AMD EPYC, Intel Xeon).", "r²SCAN+rVV10 single point on a slab, with a search for lower electronic states, 2 runs (120 to 135 atoms): 295 to 335 s each on 16 vCPUs (AMD EPYC).", "optB88-vdW single point on a slab, with a search for lower electronic states, 2 runs (120 to 135 atoms): 85 to 141 s each on 16 vCPUs (AMD EPYC).", "RPBE single point on a slab, with a search for lower electronic states, 2 runs (120 to 135 atoms): 99 to 174 s each on 16 vCPUs (AMD EPYC, Intel Xeon).", "rev-vdW-DF2 force constants of an adsorbate by finite differences in the DFT code, 3 runs (135 atoms): 1,658 to 3,214 s each on 16 vCPUs (AMD EPYC, Intel Xeon)."]}